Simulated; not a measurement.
{"formula": "Sr2CrN3", "space_group": "P-1", "property": "orbital make-up of the electronic states", "method": {"name": "r²SCAN, with Löwdin's projections of the states", "program": "our DFT code", "known_error": "In our tests on 61 crystals, our DFT code and VASP agreed within 0.05 eV on a centre and 1 point on a share nine times in ten, but another choice of orbitals often changes a share by 10 to 60% of itself, and typically moves a centre by 0.1 eV, or by 0.3 for an early metal's d and 0.7 for a metal's p."}, "notes": ["Our DFT code projects the states on free atoms' orbitals, made orthogonal by Löwdin's method, and our own script averages over energy, so counts and shares are approximate.", "A shell's centre is the mean energy of the middle 80% of its filled states, over all its element's atoms, and its marks are the means around their 10% and 90% points. Its count includes its share of the bonds, so a formally empty shell has one too.", "What a shell has below the lowest energy that is counted, as in the 2s bands of N, O and F, is left out, so its count can be short.", "Energies are from the valence-band top, and states are counted down to −12 eV. A shell may have gaps between its marks, so its centre is a mean and needn't be a level. Weight in a distant band can pull a mark far out, and the centre too.", "The shares of the highest filled and the lowest empty state are means over any states that are degenerate with them. Those within 0.3 eV can differ, since a flatter band nearby can outweigh that state.", "The rest of the states lies in shells that aren't named, such as most elements' outer s, or in no orbital, as between the atoms. Most metals' empty p shells aren't projected on, so their neighbours' counts and shares take in part of that weight.", "The empty d shell of Sr is projected on for the shares, and not for the counts.", "The d shell of Sr is wide enough to take in part of the neighbours' states, so its weight in the filled states can be too high."], "values": {"filled_shells": {"Cr 3d": {"electrons_per_atom": 4.4, "centre_eV": -3.64, "lower_mark_eV": -4.8, "upper_mark_eV": -0.5}, "N 2p": {"electrons_per_atom": 4.3, "centre_eV": -3.15, "lower_mark_eV": -4.6, "upper_mark_eV": -1.5}}, "shares_within_0.3_eV_of_the_valence_band_top_percent": {"Cr 3d": 64, "N 2p": 21, "Sr 4d": 9, "the rest": 7}, "shares_within_0.3_eV_of_the_conduction_band_bottom_percent": {"Cr 3d": 52, "Sr 4d": 26, "N 2p": 19, "the rest": 3}, "shares_of_the_highest_filled_state_percent": {"Cr 3d": 60, "N 2p": 27, "Sr 4d": 6, "the rest": 7}, "shares_of_the_lowest_empty_state_percent": {"Cr 3d": 45, "Sr 4d": 35, "N 2p": 17, "the rest": 2}}, "structure": {"cell": {"a": 5.717, "b": 5.952, "c": 6.644, "alpha": 72.94, "beta": 67.99, "gamma": 64.38}, "sites": [["Sr", "2i", 0.084, 0.1851, 0.1699], ["Sr", "2i", 0.3417, 0.557, 0.3031], ["Cr", "2i", 0.3617, 0.0575, 0.6819], ["N", "2i", 0.1327, 0.3541, 0.7372], ["N", "2i", 0.3089, 0.9162, 0.4923], ["N", "2i", 0.4004, 0.8377, 0.909]], "relaxed_in": "r²SCAN", "starting_structure": "a measured one from the Crystallography Open Database"}, "ground_state": {"method": "r²SCAN", "program": "our DFT code", "energy_above_hull_meV_per_atom": 0, "magnetic_order": "none"}, "notes_on_the_results": {"notes": ["The remaining notes are on the crystal's structure and ground state.", "At its size, the gap in r²SCAN is typically 20 to 40% too narrow, by our tests, and can be under half the real one."]}, "run_times": {"this_property": ["Our DFT code, r²SCAN single point with density of states, 2 runs (12 atoms, 180 k-points, 1,089-point k-mesh for the density of states): 21 to 24 s each on 16 vCPUs (AMD EPYC).", "Of these, the runs added for the analysis of the shells used 5.6 vCPU-minutes.", "Of these, the runs added for the analysis of the band edges used 6.4 vCPU-minutes."]}}